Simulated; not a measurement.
{"formula": "MnFeTi2O6", "space_group": "P1", "property": "altermagnetism and spin splitting", "method": {"name": "r²SCAN+U (U = 1.7 eV on Mn, 2.5 eV on Fe and 1.4 eV on Ti)", "program": "dft", "known_error": "Its classing of a given order agreed with a second analysis for all 137 antiferromagnets in our tests, so it is as sure as the calculated order and structure."}, "notes": ["The remaining notes are on the crystal's structure and ground state.", "In our tests on oxides, the gap in r²SCAN with a U missed measured ones by 0.5 eV on average, and was about as often too wide as too narrow.", "r²SCAN+U can choose the wrong magnetic order, or give one to a crystal that really has none."], "values": {"is_altermagnet": false, "largest_spin_moment_within_a_sphere_μB": 4.13}, "structure": {"cell": {"a": 5.111, "b": 5.114, "c": 5.552, "alpha": 91.15, "beta": 116.32, "gamma": 119.56}, "sites": [["Mn", "1a", 0, 0, 0], ["Fe", "1a", 0.4272, 0.7105, 0.1435], ["Ti", "1a", 0.0097, 0.5025, 0.5165], ["Ti", "1a", 0.425, 0.2095, 0.6349], ["O", "1a", 0.214, 0.7911, 0.3442], ["O", "1a", 0.2371, 0.9198, 0.8094], ["O", "1a", 0.4953, 0.5729, 0.8197], ["O", "1a", 0.5533, 0.4064, 0.348], ["O", "1a", 0.8862, 0.3109, 0.808], ["O", "1a", 0.9438, 0.1364, 0.3464]], "relaxed_in": "r²SCAN+U (U = 1.7 eV on Mn, 2.5 eV on Fe and 1.4 eV on Ti)", "starting_structure": "a calculated one from the Materials Project"}, "ground_state": {"method": "r²SCAN+U", "program": "dft", "energy_above_hull_meV_per_atom": 0, "magnetic_order": "antiferromagnetic"}, "notes_on_the_results": {"notes": ["In the calculated order, spins are parallel out to 3.02 Å, and opposed in all of the Fe–Mn pairs at 3.04 Å and in none at 4.06 Å. The real crystal's pattern can be another.", "It isn't an altermagnet, since a translation takes one spin's atoms to the other's, which makes the two spins' bands the same at every k-point. None of the orders that were searched is one."]}}